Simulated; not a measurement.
{"formula": "LuBiO3", "space_group": "Pnma", "property": "electric field gradients and quadrupole couplings", "method": {"name": "r²SCAN", "program": "dft", "known_error": "In our tests on 74 crystals, 83 quadrupole couplings of various elements lay typically 10% from the measured ones, and within 25% four times in five, though small ones can be far off."}, "notes": ["The gradients are for atoms at rest. Vzz is the tensor's principal value of largest size. A coupling is the size of eQVzz/h, for the isotope's tabulated quadrupole moment Q (Stone, IAEA, INDC(NDS)-0833, 2021, and for Bi arXiv:2503.19488). A site's number counts its element's sites in the structure's order. The gradients are calculated with harder PAW data than usual, which can change the gradients at elements other than Bi by about a tenth.", "Spin–orbit coupling is left out, which can move the gradients at and beside Lu and Bi. In our tests it moved some heavy elements' by next to nothing, and Bi's in Bi₂Se₃ by over half.", "The remaining notes are on the crystal's structure and ground state.", "With spin–orbit coupling a gap in r²SCAN is usually too narrow, so it needn't be nearer the real one than the gap without."], "structure": {"cell": {"a": 6.122, "b": 8.282, "c": 5.683}, "sites": [["Lu", "4a", 0, 0, 0], ["Bi", "4c", 0.0333, 0.25, 0.4878], ["O", "4c", 0.4538, 0.25, 0.639], ["O", "8d", 0.1828, 0.5635, 0.669]], "relaxed_in": "r²SCAN", "starting_structure": "a calculated one from the Open Quantum Materials Database"}, "values": {"sites": {"Lu": {"Vzz_1e21_V_per_m2": 5.89, "asymmetry": 0.71, "isotope": "175Lu", "quadrupole_coupling_size_MHz": 497, "highest_NQR_line_MHz": 101}, "Bi": {"Vzz_1e21_V_per_m2": 17.3, "asymmetry": 0.22, "Vzz_axis": "along b", "isotope": "209Bi", "quadrupole_coupling_size_MHz": 177, "highest_NQR_line_MHz": 29.4}, "O1": {"Vzz_1e21_V_per_m2": 5.76, "asymmetry": 0.01, "isotope": "17O", "quadrupole_coupling_size_MHz": 3.57, "highest_NQR_line_MHz": 1.07}, "O2": {"Vzz_1e21_V_per_m2": 3.76, "asymmetry": 0.29, "isotope": "17O", "quadrupole_coupling_size_MHz": 2.33, "highest_NQR_line_MHz": 0.686}}}, "ground_state": {"method": "r²SCAN", "program": "dft", "energy_above_hull_meV_per_atom": 36, "magnetic_order": "none"}, "notes_on_the_results": {"notes": ["By Löwdin's projections, Bi's p orbital along the axis of Vzz holds 0.52 electrons, and the two across it 0.56 each on average. These counts move charge from anions to cations, so they compare only between sites with like neighbours, and to about 0.03 electron. In our tests an imbalance of under 0.2 electron followed the gradient poorly.", "The remaining notes are on the crystal's structure and ground state.", "Without spin–orbit coupling, a wide gap in r²SCAN of an oxide of Bi is typically within about 10% of the measured edge of absorption."]}, "run_times": {"this_property": ["r²SCAN single point with electric field gradients (20 atoms, 144 k-points, 800 eV cutoff): 69 s on 4 vCPUs (AMD EPYC).", "r²SCAN single point (20 atoms, 144 k-points): 43 s on 4 vCPUs (AMD EPYC).", "Together these used 7.5 vCPU-minutes."]}}